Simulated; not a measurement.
{"series": "Ions by the loss of NEtMe2 from AlHₙ(NEtMe2), in the gas", "what_changes": "the number of H ligands, n", "about": "These values are gathered from the members' own records, and the series may have further members that aren't given here. A pair of members is compared in the methods that have both. The methods disagree on it if two put it in opposite orders, each by more than any stated margin, and it's otherwise too close to tell if one is within that margin. Signs are counted likewise. A percentage is null where the mean size is within the margin. Agreement between methods doesn't show that they're right.", "quantities": [{"quantity": "the threshold at 0 K of dissociative ionisation, in eV", "methods_and_checks": ["A threshold is the least energy that an electron has to bring for the parts at rest, with no barrier or resonance calculated, and a negative one means that the step gives out energy. Single points in PySCF, in a triple-zeta basis with diffuse functions (quadruple zeta for CCSD(T)), on ωB97X-D3(BJ) structures, with a shared spin–orbit shift and, unless the value is vertical, zero-point energy. A member may never have been made. Each ion has the lowest form that any start reached. Other isomers weren't searched for, and may lie lower. The check that follows covers only the members that are marked as within it. On 16 measured thresholds of dissociative ionisation (of halomethanes, three hydrides and three carbonyls), ωB97M-V is off by a mean of 0.25 eV (2.1%), which passes the limit of 3% that was set beforehand, as do its trends."], "members": [{"member": "e⁻ + Al(NEtMe2) → Al⁺ + NEtMe2 + 2 e⁻", "note": "ωB97M-V is 0.39 eV from CCSD(T) for this value, so the main value is unsure.", "ωB97M-V": 6.24, "PBE0-D3(BJ)": 6.83, "r²SCAN-D4": 6.88, "B2GP-PLYP-D3(BJ)": 6.55, "CCSD(T)": 6.63}, {"member": "e⁻ + AlH(NEtMe2) → AlH⁺ + NEtMe2 + 2 e⁻", "ωB97M-V": 8.89, "PBE0-D3(BJ)": 8.91, "r²SCAN-D4": 8.81, "B2GP-PLYP-D3(BJ)": 8.84, "CCSD(T)": 9.05}, {"member": "e⁻ + AlH2(NEtMe2) → AlH2⁺ + NEtMe2 + 2 e⁻", "ωB97M-V": 8.09, "PBE0-D3(BJ)": 8.41, "r²SCAN-D4": 8.51, "B2GP-PLYP-D3(BJ)": 8.23, "CCSD(T)": 8.32}, {"member": "e⁻ + AlH3(NEtMe2) → AlH3⁺ + NEtMe2 + 2 e⁻", "ωB97M-V": 11.71, "PBE0-D3(BJ)": 11.57, "r²SCAN-D4": 11.54, "B2GP-PLYP-D3(BJ)": 11.67, "CCSD(T)": 11.84}], "agreement": {"margin": 0.05, "all methods": {"on_each_member's_sign": {"agree": 4, "disagree": 0}, "on_each_pair's_order": {"agree": 6, "disagree": 0}}, "PBE0-D3(BJ) against ωB97M-V": {"on_each_member's_sign": {"agree": 4, "disagree": 0}, "on_each_pair's_order": {"agree": 6, "disagree": 0}, "mean_difference": 0.197, "mean_absolute_difference_as_percent_of_the_mean_size": 3.1, "mean_absolute_difference_in_changes_between_members_as_percent_of_their_mean_size": 14.5}, "r²SCAN-D4 against ωB97M-V": {"on_each_member's_sign": {"agree": 4, "disagree": 0}, "on_each_pair's_order": {"agree": 6, "disagree": 0}, "mean_difference": 0.202, "mean_absolute_difference_as_percent_of_the_mean_size": 3.8, "mean_absolute_difference_in_changes_between_members_as_percent_of_their_mean_size": 17.0}, "B2GP-PLYP-D3(BJ) against ωB97M-V": {"on_each_member's_sign": {"agree": 4, "disagree": 0}, "on_each_pair's_order": {"agree": 6, "disagree": 0}, "mean_difference": 0.09, "mean_absolute_difference_as_percent_of_the_mean_size": 1.5, "mean_absolute_difference_in_changes_between_members_as_percent_of_their_mean_size": 7.3}, "CCSD(T) against ωB97M-V": {"on_each_member's_sign": {"agree": 4, "disagree": 0}, "on_each_pair's_order": {"agree": 6, "disagree": 0}, "mean_difference": 0.227, "mean_absolute_difference_as_percent_of_the_mean_size": 2.6, "mean_absolute_difference_in_changes_between_members_as_percent_of_their_mean_size": 4.9}}}, {"quantity": "the threshold at 0 K of dissociative attachment, with the electron on what remains, in eV", "methods_and_checks": ["A threshold is the least energy that an electron has to bring for the parts at rest, with no barrier or resonance calculated, and a negative one means that the step gives out energy. Single points in PySCF, in a triple-zeta basis with diffuse functions (quadruple zeta for CCSD(T)), on ωB97X-D3(BJ) structures, with a shared spin–orbit shift and, unless the value is vertical, zero-point energy. A member may never have been made. Each ion has the lowest form that any start reached. Other isomers weren't searched for, and may lie lower. Thresholds of attachment aren't checked against measurements."], "members": [{"member": "e⁻ + Al(NEtMe2) → Al⁻ + NEtMe2", "ωB97M-V": 0.26, "PBE0-D3(BJ)": 0.24, "r²SCAN-D4": 0.13, "B2GP-PLYP-D3(BJ)": 0.36, "CCSD(T)": 0.23}, {"member": "e⁻ + AlH(NEtMe2) → AlH⁻ + NEtMe2", "ωB97M-V": 0.64, "PBE0-D3(BJ)": 0.45, "r²SCAN-D4": 0.38, "B2GP-PLYP-D3(BJ)": 0.62, "CCSD(T)": 0.55}, {"member": "e⁻ + AlH2(NEtMe2) → AlH2⁻ + NEtMe2", "ωB97M-V": 0.01, "PBE0-D3(BJ)": 0.2, "r²SCAN-D4": 0.29, "B2GP-PLYP-D3(BJ)": 0.24, "CCSD(T)": 0.11}, {"member": "e⁻ + AlH3(NEtMe2) → AlH3⁻ + NEtMe2", "ωB97M-V": 1.08, "PBE0-D3(BJ)": 0.86, "r²SCAN-D4": 0.81, "B2GP-PLYP-D3(BJ)": 1.08, "CCSD(T)": 1.01}], "agreement": {"margin": 0.05, "all methods": {"on_each_member's_sign": {"agree": 3, "disagree": 0, "too_close_to_tell": 1}, "on_each_pair's_order": {"agree": 5, "disagree": 1}}, "PBE0-D3(BJ) against ωB97M-V": {"on_each_member's_sign": {"agree": 3, "disagree": 0, "too_close_to_tell": 1}, "on_each_pair's_order": {"agree": 5, "disagree": 0, "too_close_to_tell": 1}, "mean_difference": -0.06, "mean_absolute_difference_as_percent_of_the_mean_size": 31.2, "mean_absolute_difference_in_changes_between_members_as_percent_of_their_mean_size": 39.0}, "r²SCAN-D4 against ωB97M-V": {"on_each_member's_sign": {"agree": 3, "disagree": 0, "too_close_to_tell": 1}, "on_each_pair's_order": {"agree": 5, "disagree": 1}, "mean_difference": -0.095, "mean_absolute_difference_as_percent_of_the_mean_size": 47.2, "mean_absolute_difference_in_changes_between_members_as_percent_of_their_mean_size": 49.6}, "B2GP-PLYP-D3(BJ) against ωB97M-V": {"on_each_member's_sign": {"agree": 3, "disagree": 0, "too_close_to_tell": 1}, "on_each_pair's_order": {"agree": 6, "disagree": 0}, "mean_difference": 0.0775, "mean_absolute_difference_as_percent_of_the_mean_size": 17.6, "mean_absolute_difference_in_changes_between_members_as_percent_of_their_mean_size": 23.7}, "CCSD(T) against ωB97M-V": {"on_each_member's_sign": {"agree": 3, "disagree": 0, "too_close_to_tell": 1}, "on_each_pair's_order": {"agree": 6, "disagree": 0}, "mean_difference": -0.0225, "mean_absolute_difference_as_percent_of_the_mean_size": 14.6, "mean_absolute_difference_in_changes_between_members_as_percent_of_their_mean_size": 17.0}}}]}